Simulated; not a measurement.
{"formula": "TaW2Mo", "space_group": "Immm", "property": "surface energy and work function", "of": {"face": "(0 1 1)", "terminations": ["Mo, with W at 0.99 Å beneath it as cut", "W, with Ta at 1.02 Å beneath it as cut"]}, "method": {"name": "r²SCAN on a slab", "program": "dft", "known_error": "In our r²SCAN tests, work functions were 0.2 eV too low on average and up to 0.7 (37 faces of 16 crystals), and five elements' mean surface energies within 21% of measurement; compounds' are untested."}, "notes": ["The surface stress is rough: in our test on one face of a metal, it went from 0.8 to 1.9 N/m with the mesh and the thickness.", "The cut breaks 24.8 W–Mo (2.74 to 3.22 Å), 12.4 Ta–Mo (2.76 Å), 12.4 Ta–W (3.17 Å) and 12.4 W–W (2.76 Å) bonds per nm², for the two new faces together.", "The slab's two sides differ, so its energy and stress are their means, and any pair of numbers is in the order of the terminations.", "The slab is bare and stoichiometric. A learned potential (PET-OMat) chose its cut and starting positions, from which r²SCAN relaxed it, with its middle held. A reconstruction may have been missed, and no other thickness was tried.", "The values leave out spin–orbit coupling."], "values": {"mean_surface_energy_J_per_m2": 3.76, "work_function_eV": [3.78, 4.08], "mean_tensile_surface_stress_averaged_over_directions_N_per_m": 2.8, "outer_atoms_move_out_from_slab_middle_A": [{"Mo": -0.17}, {"W": -0.22}]}, "structure": {"cell": {"a": 3.189, "b": 4.493, "c": 9.076}, "sites": [["Ta", "2a", 0, 0, 0], ["W", "4j", 0.5, 0, 0.2541], ["Mo", "2c", 0.5, 0.5, 0]], "relaxed_in": "r²SCAN", "starting_structure": "a calculated one from the Alexandria database", "slab": {"atoms": 16, "thickness_A": 16.1, "surface_cell": {"a": 3.19, "b": 5.31, "gamma": 72.5}}}, "ground_state": {"method": "r²SCAN", "program": "dft", "energy_above_hull_meV_per_atom": 6, "magnetic_order": "none"}, "notes_on_the_results": {"notes": ["Another cut of this face gives 3.78 J/m², as the mean of its two sides.", "Another cut of this face gives 3.75 J/m²."]}, "run_times": {"this_property": ["The learned potential PET-OMat, first guess at the structure, which DFT may not use (4 atoms): 11 s on 4 vCPUs (AMD EPYC).", "The learned potential PET-OMat, screening and relaxations of candidate slabs, 4 runs (at most 112 atoms): from 20 s (1 face) to 1.7 min (13 faces) on 16 vCPUs, summing to 2.8 min.", "r²SCAN relaxation in a fixed cell, 6 runs (cell with vacuum): from 36 s (12 atoms, 108 k-points, 5 steps) to 2.2 min (40 atoms, 35 k-points, 6 steps) on 16 vCPUs (Intel Xeon), summing to 7.2 min.", "r²SCAN single point, 4 runs: from 34 s (4 atoms, 3,718 k-points) to 49 s (4 atoms, 3,315 k-points) on 4 vCPUs (AMD EPYC), summing to 2.9 min.", "r²SCAN single point, 7 runs: from 31 s (8 atoms, 1,694 k-points) to 4.1 min (40 atoms, 77 k-points, cell with vacuum) on 16 vCPUs (Intel Xeon), summing to 12 min.", "Together these used 6.1 vCPU-hours.", "These runs were for 6 cuts of its faces together."]}}